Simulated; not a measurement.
{"film": "amorphous sp²-bonded BN", "guest": "Ti", "charge": "+1", "method": "Plane-wave PAW DFT in our DFT code, at Γ, in fixed periodic cells with one added atom of the guest. Many starts were proposed by a learned potential, and r²SCAN found every structure here, with a cutoff of 330 eV, coarse grids and a held total spin. Energies are single points at those structures, with a free spin and the program's search for lower electronic states, in r²SCAN, r²SCAN+rVV10 and PBEsol at 570 eV, and in HSE06 and DD-PBE0 at 510 eV. (The cutoffs are smooth, and the program's warnings quote their upper ends, 10% higher.) Another method may prefer another site, spin or path than r²SCAN's. DD-PBE0 is PBE0 with 1/ε∞ of exact exchange, here 0.27. A full shell with a wide gap was tested for a magnetic state only in r²SCAN. There is no spin–orbit coupling, and no thermal or zero-point term. A cell's highest filled and lowest empty Kohn–Sham levels are given where they lie at the guest, shifted for its images, which can put them outside the gap.", "cells": "The film is modelled by 5 periodic cells, with no surface, which were chosen from 12 for a low energy and a wide gap. Each was built from chosen groups, with no dangling bond, by Wooten, Winer and Weaire's bond switching on our own rough springs, at a chosen 2.1 g/cm³, so its chemistry is assumed, and a deposited film has more defects. The learned potential PET-MAD-S 1.6 then relaxed each, with or without a brief anneal, and kept whichever of 20 or more local disturbances lowered it, and r²SCAN+rVV10 relaxed it to zero stress. This record uses 3 of them.", "check_against_measurements": "This film and charge haven't been checked. In the method's main check, which it missed, singly charged ions' barriers in SiO₂ and As₂Se₃ were about a quarter too low. Six looser comparisons were from 56% too low to 31% too high, and four disputed or doubtful measurements were missed by factors of 2 to 9.", "known_errors": "Cells' barriers scatter by a median 21% of their mean. A missed chain leaves a barrier too high, and a missed site too low. Searched twice as hard from another seed, 11 barriers under 2.8 eV moved by a mean of 7% (37% at worst). Higher ones are usually too high: 11 moved by a mean of 12% (39% at worst), mostly downwards. The RPA, at r²SCAN's structures, differed from 113 full shells' barriers by a mean of 4%, and VASP's r²SCAN from 14 barriers by 1%. In cells four times as large, 9 barriers at charge +1 moved by a mean of 1.4%, and 3 other saddles weren't found again. Real films have rarer and deeper traps, and other defects, than a few small cells do.", "film_alone": {"atoms_in_a_cell": {"B": 66, "N": 66}, "density_g_per_cm3": 2.14, "r²SCAN_permittivity_at_Γ_as_a_median_of_three_cells": {"static": 5.74, "optical": 3.69}, "gap_at_Γ_eV": {"r²SCAN": 2.53, "r²SCAN+rVV10": 2.5, "PBEsol": 1.99, "HSE06": 3.39, "DD-PBE0": 4.33}, "flaws_summed_over_these_cells": {"B with 4 bonds": 2}}, "definitions": "A cell's barrier is the highest top on the lowest chain of hops found that takes the guest from its lowest site to a site at least 10 Å away, and counts from the lowest site. The search, in r²SCAN, pulled the guest from the low sites in many directions, ran elastic bands between some of them, converged the saddles that mattered, and relaxed to both sides of each. The other methods were run only at the first site and r²SCAN's one or two highest tops, so they can miss their own highest. It's that atom's own barrier, with no field and no other defect. The charge is the whole cell's, and the barrier has no correction for its images. The film's strain energy is that of its atoms as they stand, with the guest taken away, over the untouched film. Its lasting change compares the last site with the first, each emptied and relaxed. Two of the film's atoms count as bonded up to 0.33 Å over their covalent radii's sum, unless both are Si, Ge, B or P and they share two or more N, O or C neighbours. A bond is listed as broken or made only if their distance also changes by over 0.5 Å, and a metal's contacts with metals, Si or Ge aren't listed.", "this_charge's_mean_energy_over_the_stablest_at_mid-gap_eV": {"HSE06": 0.12}, "methods_spread_percent_of_r²SCAN's": 2, "methods_agree_on_the_cells'_order": true, "by_cell": {"cell 1": {"search": "6 paths that a learned potential proposed, 605 pulls (169 of them drawing together atoms of the film that had lost a bond) and 20 bands met 216 sites and 49 converged saddles, in 47,529 force calls, of which the last 14,962 gained little or nothing.", "r²SCAN": {"lowest_site": {"film's_bonds_changed": {"broken": {"B–N": 6}, "made": {"B–B": 2, "B–N": 7}}, "neighbours_Å": "N 1.98, N 2.00, N 2.21, N 2.24, N 2.33, B 2.38, N 2.39", "guest's_Bader_charge_e": 1.84, "cell's_moment_μB": 1.0, "guest's_Hirshfeld_moment_μB": 0.82, "highest_filled_level": {"over_the_film's_valence_edge_eV": 0.54, "share_on_the_guest": 0.73}, "lowest_empty_level": {"over_the_film's_valence_edge_eV": 1.95, "share_on_the_guest": 0.64}, "film's_strain_energy_eV": 4.1, "atoms_within_3.6_Å_of_the_guest_xyz": "N 1.40 -0.32 1.37; N -1.68 -0.60 0.88; N 1.49 0.77 -1.45; N 0.59 -1.87 -1.08; N 0.97 1.96 0.82; B 1.07 0.93 1.88; B -0.35 -1.19 -2.04; N -1.64 -0.77 -1.55; B -2.39 -0.99 -0.28; B 1.87 2.02 -0.40; B 1.81 -1.65 1.51; B 2.76 0.40 -0.93; B 0.42 -3.01 -0.07; N 0.84 -2.75 1.30; B -2.41 -0.55 2.11; B 1.25 1.89 -2.36; B 2.13 -2.09 -1.45; N -0.02 -0.51 -3.32; N 0.48 1.21 3.18; B 0.42 3.25 1.18; B -0.95 1.01 3.22; N 3.27 -1.02 -0.98"}, "highest_top": {"distance_from_the_lowest_site_Å": 6.4, "film's_bonds_changed_since_then": {"broken": {"B–B": 2, "B–N": 5}, "made": {"B–N": 6}}, "neighbours_Å": "N 2.21, N 2.25, N 2.37, B 2.37, B 2.38, N 2.43, B 2.46, N 2.51, B 2.55", "guest's_Bader_charge_e": 1.49, "cell's_moment_μB": 1.0, "guest's_Hirshfeld_moment_μB": 1.63, "highest_filled_level": {"over_the_film's_valence_edge_eV": 0.36, "share_on_the_guest": 0.77}, "film's_strain_energy_eV": 2.19, "atoms_within_3.6_Å_of_the_guest_xyz": "N 2.21 0.13 0.00; N 0.49 0.75 2.06; N -1.47 1.64 0.88; B 1.98 -1.31 -0.01; B 1.64 1.26 1.18; N 1.20 -1.82 1.08; B -0.55 2.39 0.00; N 0.90 2.32 0.35; B -2.09 -1.31 0.65; B -0.67 1.58 2.16; N -1.25 -2.55 0.52; N -2.56 -1.16 -0.69; B 0.19 -2.82 0.66; N -2.25 -0.51 1.83; B -2.70 0.80 1.25; B 1.64 -1.39 2.41; N 2.27 -2.15 -1.15; N -0.86 3.14 -1.18; N -1.57 1.29 -2.83; B -2.09 -2.66 -0.88; B 0.81 0.28 3.42; B 3.46 0.34 -0.78"}, "hops": [{"top_eV": 1.18, "neighbours_at_the_top_Å": "N 1.98, N 1.98, N 2.14, N 2.38, N 2.41, N 2.42", "next_site_eV": 0.41, "neighbours_there_Å": "N 1.90, N 1.94, N 1.97, N 2.18, N 2.58", "guest_moves_Å": 1.4, "film's_largest_move_Å": 1.7, "lesser_sites_passed": 3}, {"top_eV": 1.53, "top_is": "the highest point of a pull or a band, as no saddle converged", "neighbours_at_the_top_Å": "N 1.87, N 1.95, N 2.04, N 2.40, N 2.54", "next_site_eV": 0.31, "neighbours_there_Å": "N 1.94, N 1.95, N 2.08, N 2.16, N 2.43", "guest_moves_Å": 1.9, "film's_largest_move_Å": 1.1, "lesser_sites_passed": 1}, {"top_eV": 4.28, "neighbours_at_the_top_Å": "N 2.16, N 2.20, B 2.27, N 2.29, N 2.30, N 2.31, N 2.38", "next_site_eV": 2.87, "neighbours_there_Å": "N 2.16, N 2.20, B 2.29, N 2.30, N 2.30, N 2.31, N 2.37", "guest_moves_Å": 1.6, "film's_largest_move_Å": 1.8, "lesser_sites_passed": 3}, {"top_eV": 4.72, "neighbours_at_the_top_Å": "N 2.21, N 2.25, N 2.37, B 2.37, B 2.38, N 2.43, B 2.46, N 2.51, B 2.55", "next_site_eV": 1.74, "neighbours_there_Å": "N 2.00, N 2.01, N 2.13, N 2.19, N 2.31, B 2.40, B 2.41, N 2.56, N 2.58", "guest_moves_Å": 5.3, "film's_largest_move_Å": 1.5, "lesser_sites_passed": 3}, {"top_eV": 3.57, "top_is": "the highest point of a pull or a band, as no saddle converged", "neighbours_at_the_top_Å": "N 1.90, N 2.06, B 2.24, N 2.27, N 2.34, N 2.58, B 2.58, N 2.59, N 2.67", "next_site_eV": 1.94, "neighbours_there_Å": "N 1.97, N 2.14, N 2.16, N 2.21, B 2.32, N 2.34, N 2.37, B 2.42", "guest_moves_Å": 0.9, "film's_largest_move_Å": 0.9}, {"top_eV": 2.56, "neighbours_at_the_top_Å": "N 1.91, N 2.01, N 2.06, N 2.25", "next_site_eV": 2.42, "neighbours_there_Å": "N 1.91, N 1.99, N 2.09, N 2.16, N 2.64", "guest_moves_Å": 1.3, "film's_largest_move_Å": 0.5}], "film's_bonds_changed_at_the_end": {"broken": {"B–B": 2, "B–N": 7}, "made": {"B–N": 6}}, "lasting_change_in_the_film_eV": 0.6}}, "cell 2": {"search": "4 paths that a learned potential proposed, 303 pulls (21 of them drawing together atoms of the film that had lost a bond) and 15 bands met 114 sites and 36 converged saddles, in 17,316 force calls, of which the last 4,148 gained little or nothing.", "r²SCAN": {"lowest_site": {"film's_bonds_changed": {"broken": {"B–N": 3}, "made": {"B–B": 1, "B–N": 5}}, "neighbours_Å": "N 1.96, N 2.08, N 2.15, N 2.21, N 2.26", "guest's_Bader_charge_e": 1.81, "cell's_moment_μB": 1.0, "guest's_Hirshfeld_moment_μB": 0.85, "highest_filled_level": {"over_the_film's_valence_edge_eV": 0.02, "share_on_the_guest": 0.53}, "lowest_empty_level": {"over_the_film's_valence_edge_eV": 1.27, "share_on_the_guest": 0.62}, "film's_strain_energy_eV": 1.82, "atoms_within_3.6_Å_of_the_guest_xyz": "N -1.18 -0.61 -1.44; N 2.08 -0.16 0.00; N 0.55 -2.05 -0.33; N 0.89 2.01 0.28; N -0.08 0.62 2.18; B -0.44 -1.83 -1.44; B 2.23 1.33 -0.13; B 1.97 -1.69 -0.77; B 0.34 2.06 1.78; B -1.50 0.95 2.10; B 0.14 -2.64 0.92; N -1.29 -2.35 1.24; B 0.13 2.93 -0.65; B -1.58 -1.35 2.25; B 2.82 -0.88 0.99; B 0.28 -0.35 3.21; N -2.44 -0.11 2.16; B -2.08 -0.13 -2.51; N -1.42 2.43 1.88; N -1.35 3.08 -0.43"}, "highest_top": {"distance_from_the_lowest_site_Å": 11.4, "film's_bonds_changed_since_then": {"broken": {"B–B": 1, "B–N": 3}, "made": {"B–N": 2}}, "neighbours_Å": "N 2.13, N 2.22, N 2.56, N 2.81", "guest's_Bader_charge_e": 1.46, "cell's_moment_μB": 1.0, "guest's_Hirshfeld_moment_μB": 1.7, "lowest_empty_level": {"over_the_film's_valence_edge_eV": 1.36, "share_on_the_guest": 0.75}, "film's_strain_energy_eV": -1.01, "atoms_within_3.6_Å_of_the_guest_xyz": "N -0.43 -1.91 -0.83; N 1.16 -0.37 -1.85; B 1.03 -1.85 -1.34; B 2.33 -0.31 -1.01; N 2.07 -1.49 -0.20; B 0.17 0.39 -2.57; N 0.13 1.72 2.22; N -1.12 -0.35 -2.68; B -0.96 -2.76 0.24; B -1.01 -1.72 -2.19; B -2.23 0.30 -2.03; B -0.67 2.61 1.45; B 1.62 1.74 2.08; N -2.98 -0.46 -0.99; N -0.39 3.20 0.19; N 0.33 1.76 -2.75; N -3.00 0.62 1.42; B -0.42 0.89 3.31; B -3.43 0.50 0.02; N -2.42 -2.54 0.40; N 3.32 0.67 -1.06; N 0.26 -0.32 3.55"}, "hops": [{"top_eV": 1.63, "neighbours_at_the_top_Å": "N 2.19, B 2.23, N 2.27, B 2.35, N 2.36, N 2.37, N 2.40, N 2.41, B 2.49", "next_site_eV": 0.71, "neighbours_there_Å": "N 2.12, N 2.16, B 2.17, N 2.21, B 2.22, B 2.23, N 2.25, N 2.31, B 2.33, N 2.33", "guest_moves_Å": 2.8, "film's_largest_move_Å": 1.0, "lesser_sites_passed": 2}, {"top_eV": 1.44, "top_is": "the highest point of a pull or a band, as no saddle converged", "neighbours_at_the_top_Å": "N 2.13, N 2.16, B 2.25, B 2.27, N 2.38, N 2.41, B 2.50", "next_site_eV": 0.67, "neighbours_there_Å": "N 2.18, N 2.21, B 2.23, N 2.35, B 2.38, N 2.39, N 2.40, N 2.41", "guest_moves_Å": 0.9, "film's_largest_move_Å": 0.5, "lesser_sites_passed": 3}, {"top_eV": 1.73, "neighbours_at_the_top_Å": "N 2.03, N 2.11, B 2.28, N 2.29, B 2.84", "next_site_eV": 0.6, "neighbours_there_Å": "N 2.08, N 2.17, N 2.41, N 2.58, N 2.65", "guest_moves_Å": 4.1, "film's_largest_move_Å": 0.5, "lesser_sites_passed": 1}, {"top_eV": 1.87, "neighbours_at_the_top_Å": "N 2.11, N 2.21, N 2.23", "next_site_eV": 0.44, "neighbours_there_Å": "N 2.26, N 2.27, N 2.31, N 2.41, N 2.74, B 2.78", "guest_moves_Å": 3.5, "film's_largest_move_Å": 0.5}, {"top_eV": 1.86, "neighbours_at_the_top_Å": "N 2.03, N 2.14, B 2.19, N 2.24, N 2.28, B 2.35, N 2.47, N 2.55", "next_site_eV": 1.17, "neighbours_there_Å": "N 2.07, B 2.15, N 2.17, N 2.27, N 2.29, B 2.36, N 2.46, N 2.54", "guest_moves_Å": 3.4, "film's_largest_move_Å": 1.0, "lesser_sites_passed": 4}, {"top_eV": 2.0, "neighbours_at_the_top_Å": "N 2.13, N 2.22, N 2.56, N 2.81", "next_site_eV": 1.49, "neighbours_there_Å": "N 2.14, N 2.18, N 2.48, N 2.56, N 2.57, N 2.83", "guest_moves_Å": 2.8, "film's_largest_move_Å": 0.5, "lesser_sites_passed": 2}], "film's_bonds_changed_at_the_end": {"broken": {"B–B": 1, "B–N": 3}, "made": {"B–N": 2}}, "lasting_change_in_the_film_eV": -0.2}}, "cell 3": {"search": "6 paths that a learned potential proposed, 423 pulls (108 of them drawing together atoms of the film that had lost a bond) and 33 bands met 308 sites and 42 converged saddles, in 39,019 force calls, of which the last 3,714 gained little or nothing.", "r²SCAN": {"lowest_site": {"film's_bonds_changed": {"broken": {"B–N": 8}, "made": {"B–N": 10, "B–B": 2}}, "neighbours_Å": "N 1.89, N 2.00, N 2.18, N 2.35, N 2.41, B 2.46, N 2.55", "guest's_Bader_charge_e": 1.83, "cell's_moment_μB": 1.0, "guest's_Hirshfeld_moment_μB": 0.8, "highest_filled_level": {"over_the_film's_valence_edge_eV": 0.49, "share_on_the_guest": 0.68}, "film's_strain_energy_eV": -0.55, "atoms_within_3.6_Å_of_the_guest_xyz": "N 1.35 0.16 1.31; N 0.11 1.18 -1.61; N -1.57 1.51 0.07; N -2.12 -0.96 0.35; N -0.74 -0.35 2.26; B -1.30 -1.46 1.50; B -1.17 1.70 -1.36; N 0.49 -1.94 -1.58; B -2.39 0.51 0.74; B 0.79 -0.52 2.52; B 2.48 1.02 1.30; N 2.62 2.01 0.21; B 1.03 -3.06 -0.77; B 1.67 2.84 -0.51; B -2.63 -2.00 -0.58; B 0.65 2.07 -2.57; B -1.71 2.80 0.81; B -1.70 0.49 2.90; B 1.67 -1.68 -2.48; B -0.73 -2.57 -2.16; N -0.78 -2.71 1.98; B 0.36 -2.27 2.75; N 2.84 -1.08 -1.92"}, "highest_top": {"distance_from_the_lowest_site_Å": 6.0, "film's_bonds_changed_since_then": {"broken": {"B–B": 2, "B–N": 1}, "made": {"B–N": 4}}, "neighbours_Å": "B 2.10, N 2.15, N 2.17, N 2.20, N 2.22, N 2.23, B 2.23, B 2.24, B 2.25, N 2.44", "guest's_Bader_charge_e": 1.47, "cell's_moment_μB": 1.0, "guest's_Hirshfeld_moment_μB": 0.67, "highest_filled_level": {"over_the_film's_valence_edge_eV": 0.22, "share_on_the_guest": 0.33}, "film's_strain_energy_eV": -3.88, "atoms_within_3.6_Å_of_the_guest_xyz": "B 1.35 0.62 1.47; N -0.01 0.54 2.08; N -0.67 1.91 -0.79; N 1.76 -1.09 0.75; N 1.69 1.43 0.19; N -1.44 -1.46 -0.87; B 0.87 1.81 -0.98; B -2.17 -0.24 -0.51; B 1.04 -2.00 -0.09; N -2.25 0.02 0.95; B -1.35 0.10 2.10; B -1.55 1.20 -1.83; B -1.41 -2.63 0.07; N -0.03 -2.96 0.49; N 1.64 -2.20 -1.58; N -2.84 0.55 -1.54; B -1.56 -1.90 -2.23; N -0.93 1.01 -3.08; N 1.30 2.08 -2.33; B 0.80 0.39 3.31; B 0.79 -1.84 -2.80; B 3.12 1.47 0.47; B 3.26 -1.04 0.84; B -0.88 3.33 -0.72; N 2.04 0.79 2.77"}, "hops": [{"top_eV": 2.19, "neighbours_at_the_top_Å": "N 1.97, N 2.26, B 2.42, N 2.45, N 2.51", "next_site_eV": 0.08, "neighbours_there_Å": "N 2.06, N 2.16, N 2.26, N 2.31, N 2.57", "guest_moves_Å": 1.3, "film's_largest_move_Å": 0.8, "lesser_sites_passed": 2}, {"top_eV": 2.54, "top_is": "the highest point of a pull or a band, as no saddle converged", "neighbours_at_the_top_Å": "N 2.12, N 2.19, N 2.20, N 2.29, N 2.57", "next_site_eV": 1.08, "neighbours_there_Å": "N 2.04, N 2.18, N 2.19, N 2.29, N 2.39, N 2.54", "guest_moves_Å": 0.6, "film's_largest_move_Å": 1.6, "lesser_sites_passed": 3}, {"neighbours_at_the_top_Å": "B 2.10, N 2.15, N 2.17, N 2.20, N 2.22, N 2.23, B 2.23, B 2.24, B 2.25, N 2.44", "next_site_eV": 1.16, "neighbours_there_Å": "N 1.92, N 1.99, N 2.10, N 2.17, N 2.45", "guest_moves_Å": 5.3, "film's_largest_move_Å": 1.3, "lesser_sites_passed": 5}, {"top_eV": 3.43, "neighbours_at_the_top_Å": "N 1.89, N 2.14, N 2.16, N 2.56", "next_site_eV": 2.39, "neighbours_there_Å": "N 2.00, N 2.23, N 2.28, N 2.56", "guest_moves_Å": 3.2, "film's_largest_move_Å": 1.4, "lesser_sites_passed": 3}, {"top_eV": 3.39, "top_is": "the highest point of a pull or a band, as no saddle converged", "neighbours_at_the_top_Å": "N 2.13, N 2.38, N 2.83", "next_site_eV": 2.47, "neighbours_there_Å": "B 2.12, N 2.13, N 2.33, N 2.39, N 2.43", "guest_moves_Å": 2.2, "film's_largest_move_Å": 1.3, "lesser_sites_passed": 3}, {"top_eV": 3.35, "neighbours_at_the_top_Å": "N 2.03, B 2.25, N 2.33", "next_site_eV": 2.99, "neighbours_there_Å": "B 2.16, N 2.17, N 2.28, N 2.29, B 2.39", "guest_moves_Å": 2.6, "film's_largest_move_Å": 0.2, "lesser_sites_passed": 1}], "film's_bonds_changed_at_the_end": {"broken": {"B–B": 2, "B–N": 1}, "made": {"B–N": 3}}, "lasting_change_in_the_film_eV": 0.01}}}, "doubts": ["Some of these results are doubtful; see the notes after them."], "notes_on_the_results": {"doubts": ["At the highest top in cell 1, in r²SCAN, r²SCAN+rVV10, HSE06 and DD-PBE0, much of the spin lies in the film, away from the guest.", "At the highest top in cell 2, in r²SCAN, r²SCAN+rVV10, PBEsol and HSE06, an electron lies in the film, away from the guest.", "At the highest top in cell 2, in DD-PBE0, much of the spin lies in the film, away from the guest.", "In cell 3 the guest leaves the film damaged, so a lower way probably exists, which may be a collective one.", "In the single step over the highest top in cell 3, one of the film's atoms moves 2.4 Å, and the guest only 0.3 Å. That may be what frees the guest, or a lower chain may avoid it."]}, "run_times": ["further relaxations at one charge, in r²SCAN at the searches' cutoff, in our DFT code, 3 runs (133 atoms): 110 to 188 s each on one H100.", "a stretch of the search for hops, in r²SCAN at the searches' cutoff, in our DFT code, 10 runs (133 atoms): 451 to 4,261 s each on one H100.", "searches for saddles and their ends with a learned potential, and not DFT, 6 runs (133 atoms): 561 to 795 s each on one shared H100.", "saddles from proposed paths, in r²SCAN at the searches' cutoff, in our DFT code, 3 runs (133 atoms): 420 to 542 s each on one H100.", "bands that could complete a lower chain, in r²SCAN at the searches' cutoff, in our DFT code, 4 runs (133 atoms): 73 to 183 s each on one H100.", "single points in r²SCAN, with the search for lower states, in our DFT code, 12 runs (132 to 133 atoms): 103 to 794 s each on 8 vCPUs (AMD EPYC 9755).", "single points in r²SCAN, then r²SCAN+rVV10, then PBEsol, with the search for lower states, in our DFT code, 7 runs (133 atoms): 173 to 334 s each on 8 vCPUs (AMD EPYC 9755).", "single points in HSE06, then DD-PBE0, with the search for lower states, in our DFT code, 7 runs (133 atoms): 24 to 41 s each on one H100.", "relaxations of the film with the guest taken out, in r²SCAN at the searches' cutoff, in our DFT code, 3 runs (132 atoms): 360 to 916 s each on 4 vCPUs (AMD EPYC 9755)."]}